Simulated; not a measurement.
{"formula": "Zr5Ge3", "space_group": "P6_3/mcm", "property": "shifts of the vibrations at Γ with pressure", "method": {"name": "harmonic modes at Γ, from force constants by perturbation theory in r²SCAN, in cells with 2% less and more volume, with the shape and atoms relaxed", "program": "The DFT code, with our own scripts for the modes and their slopes", "known_error": "In our only test on a metal, Sb, the slope was nearly twice the measured one, while in 14 insulators without moments, half of 62 measured slopes, all under 10 cm⁻¹ per GPa, were met within 0.4."}, "notes": ["A Grüneisen parameter is −d ln ν/d ln V, and a slope is that times the frequency over the bulk modulus, both at zero pressure and 0 K.", "In our tests, two codes' Grüneisen parameters differed by up to 0.15 for lines above 170 cm⁻¹, and mostly by up to 0.4 for those from 90 to 150, and none under 90 was compared. For a line near 90 cm⁻¹ that pressure softens fast, they were −5.9 and −4.4.", "The k-points can move a metal's low modes far: in our tests a denser mesh raised one by half in one metal, and made a large imaginary one real in another."], "caution": "Some of these results are doubtful; see the notes after them.", "values": {"highest_mode_slope_cm-1_per_GPa": 3.5, "highest_mode_gruneisen_parameter": 1.49, "least_gruneisen_parameter_of_modes_from_50_cm-1": 0.4, "modes": [{"frequency_cm-1": 93, "symmetry": "E1g", "allowed_in": "Raman", "gruneisen_parameter": 0.4, "slope_cm-1_per_GPa": 0.3, "kinetic_energy_and_motion": "Zr 53%, Ge 47%"}, {"frequency_cm-1": 112, "symmetry": "E2u", "allowed_in": "neither Raman nor infrared", "gruneisen_parameter": 1.7, "slope_cm-1_per_GPa": 1.5, "kinetic_energy_and_motion": "Zr 62%, Ge 38%"}, {"frequency_cm-1": 118, "symmetry": "E2g", "allowed_in": "Raman", "gruneisen_parameter": 1.0, "slope_cm-1_per_GPa": 1.0, "kinetic_energy_and_motion": "Zr 85%, Ge 15%"}, {"frequency_cm-1": 128, "symmetry": "E2g", "allowed_in": "Raman", "gruneisen_parameter": 1.2, "slope_cm-1_per_GPa": 1.2, "kinetic_energy_and_motion": "Zr 61%, Ge 39%"}, {"frequency_cm-1": 128, "symmetry": "B1u", "allowed_in": "neither Raman nor infrared", "gruneisen_parameter": 1.6, "slope_cm-1_per_GPa": 1.6, "kinetic_energy_and_motion": "Zr 72%, Ge 28%"}, {"frequency_cm-1": 130, "symmetry": "B2g", "allowed_in": "neither Raman nor infrared", "gruneisen_parameter": 1.8, "slope_cm-1_per_GPa": 1.9, "kinetic_energy_and_motion": "Zr 72%, Ge 28%"}, {"frequency_cm-1": 137, "symmetry": "A1g", "allowed_in": "Raman", "gruneisen_parameter": 1.6, "slope_cm-1_per_GPa": 1.7, "kinetic_energy_and_motion": "Zr 69%, Ge 31%"}, {"frequency_cm-1": 147, "symmetry": "E1g", "allowed_in": "Raman", "gruneisen_parameter": 1.5, "slope_cm-1_per_GPa": 1.7, "kinetic_energy_and_motion": "Zr 86%"}, {"frequency_cm-1": 150, "symmetry": "B1g", "allowed_in": "neither Raman nor infrared", "gruneisen_parameter": 1.4, "slope_cm-1_per_GPa": 1.6, "kinetic_energy_and_motion": "Zr 100%"}, {"frequency_cm-1": 152, "symmetry": "A2g", "allowed_in": "neither Raman nor infrared", "gruneisen_parameter": 1.4, "slope_cm-1_per_GPa": 1.6, "kinetic_energy_and_motion": "Ge 51%, Zr 49%"}, {"frequency_cm-1": 152, "symmetry": "A2u", "allowed_in": "infrared", "gruneisen_parameter": 1.4, "slope_cm-1_per_GPa": 1.6, "kinetic_energy_and_motion": "Zr 89%"}, {"frequency_cm-1": 153, "symmetry": "E1u", "allowed_in": "infrared", "gruneisen_parameter": 1.2, "slope_cm-1_per_GPa": 1.5, "kinetic_energy_and_motion": "Zr 79%, Ge 21%"}, {"frequency_cm-1": 164, "symmetry": "B2u", "allowed_in": "neither Raman nor infrared", "gruneisen_parameter": 1.5, "slope_cm-1_per_GPa": 1.9, "kinetic_energy_and_motion": "Zr 60%, Ge 40%"}, {"frequency_cm-1": 168, "symmetry": "E1u", "allowed_in": "infrared", "gruneisen_parameter": 1.5, "slope_cm-1_per_GPa": 1.9, "kinetic_energy_and_motion": "Zr 66%, Ge 34%"}, {"frequency_cm-1": 169, "symmetry": "E2u", "allowed_in": "neither Raman nor infrared", "gruneisen_parameter": 1.9, "slope_cm-1_per_GPa": 2.5, "kinetic_energy_and_motion": "Zr 50%, Ge 50%; stretches Zr–Ge"}, {"frequency_cm-1": 173, "symmetry": "A2u", "allowed_in": "infrared", "gruneisen_parameter": 1.89, "slope_cm-1_per_GPa": 2.5, "kinetic_energy_and_motion": "Ge 57%, Zr 43%; stretches Zr–Ge"}, {"frequency_cm-1": 178, "symmetry": "E2g", "allowed_in": "Raman", "gruneisen_parameter": 1.62, "slope_cm-1_per_GPa": 2.2, "kinetic_energy_and_motion": "Zr 73%, Ge 27%"}, {"frequency_cm-1": 181, "symmetry": "B2g", "allowed_in": "neither Raman nor infrared", "gruneisen_parameter": 1.92, "slope_cm-1_per_GPa": 2.7, "kinetic_energy_and_motion": "Ge 72%, Zr 28%; stretches Zr–Ge"}, {"frequency_cm-1": 190, "symmetry": "E2u", "allowed_in": "neither Raman nor infrared", "gruneisen_parameter": 1.56, "slope_cm-1_per_GPa": 2.3, "kinetic_energy_and_motion": "Zr 88%"}, {"frequency_cm-1": 207, "symmetry": "B1u", "allowed_in": "neither Raman nor infrared", "gruneisen_parameter": 1.48, "slope_cm-1_per_GPa": 2.4, "kinetic_energy_and_motion": "Ge 71%, Zr 29%; stretches Zr–Ge"}, {"frequency_cm-1": 210, "symmetry": "A1g", "allowed_in": "Raman", "gruneisen_parameter": 1.56, "slope_cm-1_per_GPa": 2.6, "kinetic_energy_and_motion": "Ge 69%, Zr 31%; stretches Zr–Ge"}, {"frequency_cm-1": 215, "symmetry": "E1g", "allowed_in": "Raman", "gruneisen_parameter": 1.7, "slope_cm-1_per_GPa": 2.9, "kinetic_energy_and_motion": "Zr 61%, Ge 39%; stretches Zr–Ge"}, {"frequency_cm-1": 225, "symmetry": "E2g", "allowed_in": "Raman", "gruneisen_parameter": 1.59, "slope_cm-1_per_GPa": 2.8, "kinetic_energy_and_motion": "Ge 72%, Zr 28%; stretches Zr–Ge"}, {"frequency_cm-1": 232, "symmetry": "E1u", "allowed_in": "infrared", "gruneisen_parameter": 1.63, "slope_cm-1_per_GPa": 3.0, "kinetic_energy_and_motion": "Zr 55%, Ge 45%; stretches Zr–Ge"}, {"frequency_cm-1": 233, "symmetry": "A2g", "allowed_in": "neither Raman nor infrared", "gruneisen_parameter": 1.41, "slope_cm-1_per_GPa": 2.6, "kinetic_energy_and_motion": "Zr 67%, Ge 33%"}, {"frequency_cm-1": 240, "symmetry": "E1u", "allowed_in": "infrared", "gruneisen_parameter": 1.73, "slope_cm-1_per_GPa": 3.2, "kinetic_energy_and_motion": "Ge 68%, Zr 32%; stretches Zr–Ge"}, {"frequency_cm-1": 247, "symmetry": "B2u", "allowed_in": "neither Raman nor infrared", "gruneisen_parameter": 1.6, "slope_cm-1_per_GPa": 3.1, "kinetic_energy_and_motion": "Ge 60%, Zr 40%; stretches Zr–Ge"}, {"frequency_cm-1": 249, "symmetry": "E2g", "allowed_in": "Raman", "gruneisen_parameter": 1.55, "slope_cm-1_per_GPa": 3.0, "kinetic_energy_and_motion": "Zr 53%, Ge 47%; stretches Zr–Ge"}, {"frequency_cm-1": 288, "symmetry": "B1u", "allowed_in": "neither Raman nor infrared", "gruneisen_parameter": 1.36, "slope_cm-1_per_GPa": 3.1, "kinetic_energy_and_motion": "Zr 98%"}, {"frequency_cm-1": 298, "symmetry": "A2g", "allowed_in": "neither Raman nor infrared", "gruneisen_parameter": 1.49, "slope_cm-1_per_GPa": 3.5, "kinetic_energy_and_motion": "Zr 84%, Ge 16%; stretches Zr–Ge"}], "bulk_modulus_GPa": 128, "percent_change_of_axes_for_1_percent_of_volume": {"a": 0.3, "c": 0.39}}, "structure": {"cell": {"a": 8.081, "c": 5.617}, "sites": [["Zr", "4d", "1/3", "2/3", 0], ["Zr", "6g", 0.2545, 0, 0.25], ["Ge", "6g", 0.6126, 0, 0.25]], "relaxed_in": "r²SCAN", "starting_structure": "a calculated one from the Materials Project"}, "ground_state": {"method": "r²SCAN", "program": "dft", "energy_above_hull_meV_per_atom": 0, "magnetic_order": "none"}, "notes_on_the_results": {"notes": ["If it's really a metal, free electrons largely hide the infrared lines.", "A separate calculation of its harmonic spectrum, by frozen waves, found no imaginary mode at its own wavevectors."]}, "run_times": {"this_property": ["r²SCAN relaxation in a fixed cell, 5 runs (16 atoms, 324 k-points): from 11 s (1 step) to 44 s (3 steps) on 16 vCPUs, summing to 1.9 min.", "r²SCAN DFPT Γ-point phonons with their ground state, 3 runs (16 atoms, 324 k-points): 13 to 21 min each on 16 vCPUs, summing to 53 min.", "Together these used 15 vCPU-hours."]}}